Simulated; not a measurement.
{"formula": "YZrRu2", "space_group": "Fm-3m", "property": "relaxed structure and formation energy", "method": {"name": "r²SCAN", "program": "dft", "known_error": "On alloys and other crystals with few anions or none in our tests, it missed measured formation enthalpies by 0.05 eV per atom and volumes by 1.5% on average. Its competing phases and elements may have used any of our builds. Put on one zero, their energies agreed within 0.13 meV per atom in nine of ten, but about one magnetic run in fifty ended in another state."}, "notes": ["A learned potential took the relaxation's first steps, and DFT finished it. No distortion of lower symmetry was looked for, except any that an order of spins or orbitals brings, so the crystal may be unstable against one.", "The hull is built from a list of measured and predicted phases of these elements, in the same method. Most of those were relaxed by a learned potential and then loosely by DFT, which in a few left the potential's cell as it was.", "In our tests the cohesive energies of 22 transition metals missed by 0.4 eV per atom on average, and a compound carries its elements' errors in proportion.", "The states at the Fermi level are averaged over about 0.1 eV.", "The formation energy is relative to hcp Y (ferromagnetic in r²SCAN, unlike the real metal; the moments lower that metal by about 40 meV per Y atom), ω-Zr (lower in r²SCAN than its usual form) and hcp Ru.", "The relaxed crystal is itself among the listed phases, one from the Materials Project."], "caution": "Some of these results are doubtful; see the notes after them.", "values": {"formation_energy_eV_per_atom": -0.507, "energy_above_hull_meV_per_atom": 40, "cohesive_energy_eV_per_atom": 6.11, "band_gap_eV": 0.0, "states_at_fermi_level_per_eV_per_atom": 0.4, "unenhanced_sommerfeld_coefficient_mJ_per_K2_per_mol_of_atoms": 0.95, "density_g_per_cm3": 8.67, "volume_Å3_per_atom": 18.29, "magnetic_order": "none", "dimensions_of_bonding": 3, "is_polar": false, "nearest_neighbours_Å": {"Y–Ru": 2.88, "Zr–Ru": 2.88}, "neighbours": {"Y": "8 Ru at 2.88 Å and 6 Zr at 3.32 Å", "Zr": "8 Ru at 2.88 Å and 6 Y at 3.32 Å", "Ru": "4 Zr at 2.88 Å, 4 Y at 2.88 Å and 6 Ru at 3.32 Å"}, "lowest_mixture_of_other_formulas": [{"formula": "YZr2Ru3", "space_group": "P4/mmm", "share_of_atoms": 0.75, "formation_energy_eV_per_atom": -0.617, "structure_is_from": "OQMD"}, {"formula": "Y3Ru2", "space_group": "I4/mmm", "share_of_atoms": 0.156, "formation_energy_eV_per_atom": -0.331, "structure_is_by_analogy": true}, {"formula": "YRu2", "space_group": "P6_3/mmc", "share_of_atoms": 0.094, "formation_energy_eV_per_atom": -0.314, "structure_is_from": "the Materials Project"}], "energy_above_that_mixture_meV_per_atom": 38}, "structure": {"cell": {"a": 6.64}, "sites": [["Y", "4a", 0, 0, 0], ["Zr", "4b", 0.5, 0.5, 0.5], ["Ru", "8c", 0.25, 0.25, 0.25]], "relaxed_in": "r²SCAN", "before_relaxation": {"source": "a calculated one from the Materials Project", "space_group": "Fm-3m", "cell": {"a": 6.643}, "sites": [["Y", "4a", 0, 0, 0], ["Zr", "4b", 0.5, 0.5, 0.5], ["Ru", "8c", 0.25, 0.25, 0.25]]}}, "notes_on_the_results": {"notes": ["The crystal lies 40 meV per atom above another structure of this formula, one from OQMD in space group P4/mmm. That structure has a formation energy of −0.547 eV per atom and 18.4 Å³ per atom, and is listed with 4 atoms in its primitive cell. On its own mesh of k-points, that structure's gap is zero in r²SCAN.", "No lower state came from starting with parallel spins."]}, "run_times": {"relaxation_and_ground_state": ["The learned potential PET-MAD, first guess at the structure, which DFT may not use (4 atoms): 14 s on 4 vCPUs (AMD EPYC).", "r²SCAN single point, 4 runs (4 atoms): from 3 s (432 k-points, light settings) to 5 s (432 k-points, spin-polarised, light settings) on 4 vCPUs (AMD EPYC), summing to 16 s.", "r²SCAN relaxation, 2 runs (4 atoms): 5 s (8×8×8 k-mesh, 5 steps) and 8 s (14×14×14 k-mesh, 4 steps) on 4 vCPUs (AMD EPYC).", "r²SCAN single point with band energies (4 atoms, 9×9×9 k-mesh, bands at 108 k-points): 5 s on 4 vCPUs (AMD EPYC).", "Together these used 3.2 vCPU-minutes."]}}